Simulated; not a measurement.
{"formula": "Hf2FeAl", "space_group": "P4/mmm", "property": "magnetocrystalline anisotropy and orbital moments", "method": {"name": "r²SCAN with spin–orbit coupling, in the projected form, by second variation, summed by tetrahedra", "program": "dft", "known_error": "On 20 ferromagnetic metals in our tests, given their measured structures and orders, it had the measured easy direction for 16 and the anisotropy constant within a factor of two for 10, but another order can reverse its sign. r²SCAN has no unique form for spins that can tilt. On 60 random magnets with small cells, in the DFT code but with smearing, older PAW data and coarser k-meshes, the spin–orbit part in its multicollinear form, which we trust less, differed from the projected form's by a median of 21%, and had the other sign for 6. In the projected form, second variation came within 10% of self-consistent runs for 56 of the 58 of those that had both."}, "notes": ["With so heavy an element, second variation can be a third off a self-consistent result.", "The anisotropy is for 0 K, and includes the dipolar energy. We haven't tested the orbital moments against measurements.", "The remaining notes are on the crystal's structure and ground state.", "r²SCAN puts the magnetic metals Cr, Fe and Co too low in energy beside many of their compounds, so one that has been made can seem unstable, most of all where that element is among its competing phases.", "r²SCAN can give a metal moments that are too large, or that the real one lacks, and can choose the wrong order."], "values": {"anisotropy_constant_MJ_per_m3": 1.5, "anisotropy_energy_meV_per_magnetic_atom": 0.65, "easy_axis": "c", "direction_is_clear_of_the_k_point_error": true, "orbital_moments_μB": {"spins along c": {"Hf": -0.024, "Fe": 0.057}, "spins along a": {"Hf": -0.03, "Fe": 0.044}}}, "structure": {"cell": {"a": 3.255, "c": 6.547}, "sites": [["Hf", "2g", 0, 0, 0.229], ["Fe", "1c", 0.5, 0.5, 0], ["Al", "1d", 0.5, 0.5, 0.5]], "relaxed_in": "r²SCAN", "starting_structure": "a calculated one from the Alexandria database"}, "ground_state": {"method": "r²SCAN", "program": "dft", "energy_above_hull_meV_per_atom": 88, "magnetic_order": "antiferromagnetic"}, "notes_on_the_results": {"notes": ["In the calculated order, spins are parallel out to 6.51 Å, and opposed in all of the Fe–Fe pairs at 6.55 Å and in none at 7.28 Å. The real crystal's pattern can be another.", "Spin–orbit coupling is added to the collinear state by second variation. In r²SCAN the spin moments within atomic spheres are Hf ±0.20, Fe ±1.79 μB.", "The easy axis is c. Spins at right angles to it, along a, cost 0.65 meV per magnetic atom more, so K = 1.50 MJ/m³, to within about 0.07 from the k-points and how they are summed.", "In meV per magnetic atom, the energy along a less that along c is made of +0.67 from spin–orbit coupling in second variation with smearing, −0.01 from removing the smearing and −0.01 from the dipolar fields between the atoms (without a sample's shape). Half the change in each element's spin–orbit energy is Hf +0.55, Fe +0.12, Al −0.01. That splits what two elements cause together equally between them, and would add up to the first part if second order were exact.", "Orbital moments are means over a site's atoms, projected on orthogonalised (Löwdin) atomic orbitals, in second variation, and positive where parallel to the atom's spin.", "The dipolar part is summed over the spin density of the run without spin–orbit coupling. It leaves out each atom's field on itself, taking an atom to be all the points that lie nearest to it.", "In its projected form, r²SCAN sees the spin density only along the direction that is being tested, so a tilt of the spins away from that direction has no exchange field.", "The finest k-mesh has 2,304 points. The directions' energies are summed on it by tetrahedra, which have no smearing but converge more slowly with the k-mesh. The density, the spin and orbital moments and the elements' shares have a Gaussian smearing of 0.1 eV. The PAW data and the cutoff, of 561 eV, are the defaults of the DFT code."]}, "run_times": {"this_property": ["r²SCAN single point (8 atoms, 288 k-points, spin-polarised): 20 s on 4 vCPUs (Intel Xeon).", "NumPy and SciPy, dipolar sum over the spin density: 4 s on 4 vCPUs (Intel Xeon).", "r²SCAN single point with force-theorem magnetic anisotropy, continued from the converged state (8 atoms, 288 k-points, 2,304-point k-mesh for the non-self-consistent bands, spin-polarised): 5.9 min on 4 vCPUs (Intel Xeon).", "Together these used 25 vCPU-minutes."]}}